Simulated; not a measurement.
{"title": "In dissolved in Ni₂Al₃", "series": ["Guests in Ni₂Al₃, on the Al site", "Guests in Ni₂Al₃, on the Ni site", "In in intermetallic compounds, on a host atom's site"], "method": "Plane-wave PAW DFT in our DFT code, in a neutral periodic cell of the ideal crystal, of fixed size, at 0 K, with no zero-point energy or spin–orbit coupling. The learned potential PET-MAD-S 1.6 proposed starting structures, and gives none of the values. r²SCAN relaxed them with quicker settings: a 2×2×2 k-mesh, a smearing of 0.2 eV, coarser grids, larger cores for a host's late metals, and plane waves that fade out around 390 eV. r²SCAN's energies are single points at those structures, on a 6×6×6 mesh (interpolated from a coarser one) with that cutoff at 510 eV and a search for lower electronic and magnetic states, and are extrapolated from a smearing of 0.1 eV to none. PBEsol, RPBE and optB86b-vdW gave single points on the coarse mesh, with spin only where r²SCAN has moments and with those structures stretched to each one's own lattice, and take r²SCAN's correction for the mesh.", "definitions": "A solution energy is that of putting one guest atom in the crystal, and is positive where that costs energy. The guest comes from body-centred tetragonal In. A removed host atom goes to a reservoir at either of two limits. Each is where the host meets that pure element (face-centred cubic Ni; face-centred cubic Al) or, if that comes first, where the other element's vacancies cost nothing. Each method has its own limits, which are named as in r²SCAN. These are outer bounds, which ignore antisites, the host's other compounds and any that the guest would form. A relaxation volume is by how much the defect would swell the crystal at a fixed shape (which the bulk modulus also assumes), from the cell's pressure. The strain energy is roughly what that swelling would take off the solution energy, and hasn't been taken off. A route's highest saddle includes the making of any vacancy, and so is its activation energy in equilibrium, along its easiest direction. Routes and sites that aren't listed aren't compared, and may be lower.", "known_errors": "These solution energies haven't been checked against measurements. In compounds, activation energies were on average 51% off the measured ones, and 9 of 10 were too high. That misses our mark for the values. In tests, a final mesh 1.6 times as dense moved 9 solution energies by 0.03 eV on average (0.9% of their size, and 0.06 eV at most). Cells of twice the size moved 15 solution energies by 0.05 eV on average (1.4% of their size, and 0.19 eV at most). VASP in our DFT code's place moved 9 solution energies by 0.01 eV on average (0.3% of their size, and 0.03 eV at most).", "doubts": ["Some of these results are doubtful; see the notes after them."], "host": {"name": "Ni₂Al₃", "structure": "Ni₂Al₃ type", "space_group": "P-3m1 (164)", "r²SCAN lattice constants, Å": [4.005, 4.005, 4.869], "r²SCAN bulk modulus, GPa": 145, "supercell": "90 sites, at least 11.96 Å from their images", "formation energy, eV per atom": {"r²SCAN": -0.64, "PBEsol": -0.62, "RPBE": -0.6, "optB86b-vdW": -0.62}, "r²SCAN mean Bader charges, e": {"Ni": -2.75, "Al": 1.83}, "r²SCAN chemical potentials, in eV from the pure elements'": {"Ni-rich": {"Ni": 0.0, "Al": -1.06}, "Al-rich": {"Ni": -1.6, "Al": 0.0}}}, "sites": {"on the Ni site": {"solution energy, eV": {"against pure Ni": {"r²SCAN": 2.86, "PBEsol": 2.84, "RPBE": 2.89, "optB86b-vdW": 2.92}, "Ni-rich": {"r²SCAN": 2.86, "PBEsol": 2.84, "RPBE": 2.89, "optB86b-vdW": 2.92}, "Al-rich": {"r²SCAN": 1.26, "PBEsol": 1.29, "RPBE": 1.4, "optB86b-vdW": 1.38}}, "agreement": "r²SCAN, PBEsol, RPBE and optB86b-vdW put its value against pure Ni from 2.84 to 2.92 eV, a spread of 3% of r²SCAN's value.", "in r²SCAN": {"guest's nearest atoms' distances, Å": {"Al": [2.55, 2.65, 2.65, 2.65, 2.65, 2.75, 2.75, 2.75], "Ni": [2.72, 2.72, 2.72]}, "guest's Bader charge, e": -1.33, "guest's Bader volume, Å³": 25.0, "guest's moment, μB": 0.0, "relaxation volume, Å³": 15.6, "those distances in the perfect crystal, Å": {"Al": [2.42, 2.42, 2.42, 2.42, 2.44, 2.52, 2.52, 2.52], "Ni": [2.72, 2.72, 2.72]}, "guest's distance from the site, Å": 0.08, "largest move of a host atom, Å": 0.26, "strain energy of the fixed cell, eV": 0.09, "atoms around the guest (x y z from it, Å)": "Al 0.00 0.00 2.55; Al 0.00 0.00 -2.65; Al -2.13 1.23 -1.00; Al 0.00 -2.46 -1.00; Al 2.13 1.23 -1.00; Ni -1.98 -1.14 -1.47; Ni 0.00 2.29 -1.47; Ni 1.98 -1.14 -1.47; Al 2.22 -1.28 0.99; Al -2.22 -1.28 0.99; Al 0.00 2.56 0.99"}}, "on the Al site": {"solution energy, eV": {"against pure Al": {"r²SCAN": 0.99, "PBEsol": 0.92, "RPBE": 1.06, "optB86b-vdW": 1.03}, "Ni-rich": {"r²SCAN": -0.08, "PBEsol": -0.11, "RPBE": 0.07, "optB86b-vdW": 0.0}, "Al-rich": {"r²SCAN": 0.99, "PBEsol": 0.92, "RPBE": 1.06, "optB86b-vdW": 1.03}}, "agreement": "r²SCAN, PBEsol, RPBE and optB86b-vdW put its value against pure Al from 0.92 to 1.06 eV, a spread of 14% of r²SCAN's value.", "in r²SCAN": {"guest's nearest atoms' distances, Å": {"Ni": [2.49, 2.55, 2.6, 2.6, 2.6], "Al": [2.77, 2.77, 2.77, 2.95, 2.95, 2.95]}, "guest's Bader charge, e": 0.02, "guest's Bader volume, Å³": 19.3, "guest's moment, μB": 0.0, "relaxation volume, Å³": 6.7, "those distances in the perfect crystal, Å": {"Ni": [2.42, 2.44, 2.52, 2.52, 2.52], "Al": [2.73, 2.73, 2.73, 2.88, 2.88, 2.88]}, "guest's distance from the site, Å": 0.06, "largest move of a host atom, Å": 0.11, "strain energy of the fixed cell, eV": 0.02, "atoms around the guest (x y z from it, Å)": "Ni 0.00 0.00 2.49; Ni 0.00 0.00 -2.55; Ni 0.00 -2.37 -1.09; Ni 2.05 1.18 -1.09; Ni -2.05 1.18 -1.09; Al 0.00 -2.38 1.41; Al 2.06 1.19 1.41; Al -2.06 1.19 1.41; Al 0.00 2.32 -1.83; Al 2.01 -1.16 -1.83; Al -2.01 -1.16 -1.83", "each Wyckoff site's energy over the lowest, with the quicker settings, eV": [["1a", 0.37], ["2d", 0.0]]}}}, "compared": {"Ni-rich": {"lowest of these sites": {"r²SCAN": "Al site", "PBEsol": "Al site", "RPBE": "Al site", "optB86b-vdW": "Al site"}, "each route's highest saddle over the guest on its lowest site, eV": {"by Ni vacancies": {"r²SCAN": 6.78, "PBEsol": 6.69, "RPBE": 6.15, "optB86b-vdW": 6.42}, "by Al vacancies": {"r²SCAN": 2.87, "PBEsol": 2.66, "RPBE": 2.41, "optB86b-vdW": 2.48}}, "lowest of these routes": {"r²SCAN": "by Al vacancies", "PBEsol": "by Al vacancies", "RPBE": "by Al vacancies", "optB86b-vdW": "by Al vacancies"}}, "Al-rich": {"lowest of these sites": {"r²SCAN": "Al site", "PBEsol": "Al site", "RPBE": "Al site", "optB86b-vdW": "Al site"}, "each route's highest saddle over the guest on its lowest site, or in a pair with a vacancy where that lies lower, eV": {"by Ni vacancies": {"r²SCAN": 2.62, "PBEsol": 2.55, "RPBE": 2.3, "optB86b-vdW": 2.4}, "by Al vacancies": {"r²SCAN": 4.02, "PBEsol": 3.69, "RPBE": 3.52, "optB86b-vdW": 3.61}}, "such a pair's depth under the lowest site, with its vacancy paid for and with no clusters, eV": {"on Ni sites": {"r²SCAN": 0.09, "PBEsol": -0.03, "RPBE": 0.12, "optB86b-vdW": 0.1}}, "lowest of these routes": {"r²SCAN": "by Ni vacancies", "PBEsol": "by Ni vacancies", "RPBE": "by Ni vacancies", "optB86b-vdW": "by Ni vacancies"}}}, "notes_on_the_results": {"doubts": ["The route by Ni vacancies has doubts, which its own record lists.", "The route by Al vacancies has doubts, which its own record lists."]}, "run_times": ["r²SCAN relaxation of the perfect supercell, in our DFT code (90 atoms): 26 s on 16 vCPUs (AMD EPYC).", "r²SCAN single points at the full cutoff, on the fine mesh with a search for lower electronic states, and on the coarse mesh, in our DFT code, 3 runs (90 atoms): 25 to 28 s each on one H100.", "single points in PBEsol, RPBE, optB86b-vdW, in our DFT code, 3 runs (90 atoms): 9 to 11 s each on one H100.", "relaxations of a reference crystal or molecule in each functional, in our DFT code, 8 runs (1 to 5 atoms): 6 to 34 s each on 8 vCPUs (AMD EPYC, Intel Xeon).", "a search for single sites' forms with the learned potential PET-MAD-S 1.6, which only proposes structures, 2 runs (90 atoms): 71 to 159 s each on 4 vCPUs (AMD EPYC).", "r²SCAN relaxations of one site, in our DFT code, 2 runs (90 atoms): 36 to 93 s each on 8 vCPUs (AMD EPYC 9755, Intel Xeon 6975P-C)."]}